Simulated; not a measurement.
{"film": "amorphous Ga–Zn oxide (Ga:Zn = 5:1)", "defect": "one N in place of an O", "series": "N atoms in place of O in amorphous Ga–Zn oxide (Ga:Zn = 5:1), from site to site", "method": "Plane-wave PAW DFT in our DFT code, at the one k-point (¼, ¼, ¼) and at the film's own fixed lattice. r²SCAN found the structures, with the middle of a smooth cutoff at 330 eV in the searches and then at 540 eV. HSE06, DD-PBE0 and HISS are single points at those structures, at 510 eV. DD-PBE0 has 1/ε∞ = 0.309 of exact exchange, by the film's calculated ε∞, and HISS is a double range-separated hybrid. An even number of electrons was relaxed without spin, and then tested for a lower magnetic state in r²SCAN, but not in the hybrids. \"HSE06, relaxed\" is no single point, but has each structure converged again in HSE06. At each charge DFT relaxed starting structures about the site. Where a first round of those gave a form of the wanted sort, with an even number of electrons, a learned potential proposed more. The lowest form of that sort was taken, which needn't be the lowest in the cell. Where hops were searched, it then settled, step by step, into any lower minimum that it reaches with its charge kept, either over less than 0.2 eV or, if that minimum is no hop away, by a way no higher than its lowest hop. The film wasn't annealed about it. At −1 it's the ion N³⁻ at the chosen O's site, or within 2.5 Å of it. At 0 that N has one hole, and at +1 it's bonded to a neighbouring O, wherever the two then lie. A lone N with two holes, or one that is bonded to several O, wasn't searched. A single hole counts as trapped if two atoms have at least 0.45 of its spin in r²SCAN, by Hirshfeld's moments. r²SCAN tends to spread a hole, and to distort the film too little about it. It may find none where a hybrid would, and the hybrids' single points may bind one too weakly. That, or a missed form, would make the correlation energy U too low. A formation energy has the Fermi level at the same method's conduction edge, counts N from ½N₂ and O from ½O₂ at rest, and has Kumagai and Oba's correction for a charge's images. A level (q/q′) is the Fermi level at which those charges' lowest forms tie. Unless they say otherwise, levels are counted from the same method's conduction edge in the perfect cell, with its atoms at rest, so a positive one is in the band. The valence edge is that cell's highest filled level, and a level under it means that the holes would rather be in the band. Two charges' forms may lie at different places, and what is calculated from both then includes the energy of that move. The edges are from a 2×2×2 mesh through Γ. Electrons that spread over more than a quarter of the atoms are the band's, and give no value. Atoms' charges and spins, lengths and harmonic wavenumbers are r²SCAN's, the last with all but the defect's own atoms held. A free energy adds the ideal gases, those atoms' modes and an O₂'s spin states, less the chosen O's three modes for each O of the film that those atoms include or replace, and no other change in the film's vibrations or edges. To see whether the glass itself had relaxed, each of r²SCAN's forms was undone and relaxed, which can miss a gain. A form one hop away wasn't, and may include one. It's the end of a hop that was recorded, and others may end lower. In, Ga and Zn count as bonded to O, F or N within 2.65, 2.35 and 2.5 Å, and to Cl within 0.35 more. Two anions are bonded within 2.1 Å, or 2.3 with Cl. A metal's count of O leaves out an added O₂. Its bond to O is broken or made if it passes that length by 0.15 Å on both sides. Coordinates are in Å from the middle of the defect's anions, or from the O that has most of a lone hole, as are a form's distances to the chosen site and to other forms. The film's change leaves out any atom that is added or taken out, with its bonds.", "film's_making": "The film is modelled by 8 cubic, periodic and stoichiometric cells of 174 atoms, with no surface and no hydrogen of their own. A learned potential cooled each from a melt, at 10 K/ps from 1,900 to 700 K, at no pressure. r²SCAN relaxed the cells to zero pressure, though a cube keeps a shear stress of about 1 GPa, and aged them: it put a vacancy (neutral, and +2) or a proton at each O, or a hydride beside each metal atom, relaxed, undid that and relaxed again, and kept any form that was over 0.04 eV lower with no O–O or metal–metal bond. A wider search can still find lower ones. A sputtered or ALD film isn't made so, and its structure may differ.", "known_errors": "At 30 sites of ten such defects in three compositions, r²SCAN's search was repeated with up to twice the starts and other random shakes. Of their 55 forms, 51 kept their energy within 0.05 eV. The other four differed by 0.3 to 0.5 eV (20 to 35% of r²SCAN's mean gap), two each way, so a search can miss a lower form. In cells four times as large, relaxed again in r²SCAN at the lower cutoff and with no new search, 55 formation energies moved by 0.13 eV, and 39 levels by 0.12 (root mean squares; both about 9% of that gap). Those of charged added O, of two holes and of two trapped electrons moved by up to 0.5. At the same structures, 16 r²SCAN levels differed in VASP by 0.04 eV, and 47 formation energies by 0.08 (root mean squares; 3 and 6% of that gap). From each method's conduction edge, 27 two-electron levels of added O, and of N, F or Cl in an O's place, lay on average 0.60 eV higher in r²SCAN than in the RPA with G₀W₀'s edge, and 0.42 higher in HSE06 (20 and 14% of G₀W₀'s gap). DD-PBE0's and HISS's differed from the RPA's by 2 and 4% of it (root mean squares).", "lab_check": "No energy or level of this defect in an amorphous film was compared with a measurement, so those and their trends with composition are unchecked. In crystals, the enthalpies of making Zn₃N₂, GaN and InN from their metals' oxides and N₂, with O₂ given off, were compared with measured ones, at 298 K and with r²SCAN's harmonic modes. HSE06's were 8% too low (0.39 eV for each N; a root mean square), which misses our bar of 0.2 eV, DD-PBE0's 8%, r²SCAN's 6% and HISS's 3%. HSE06's changes between metals were off by 22% of the measured changes, within our bar of 50%. In crystalline ZnO, the (0/−1) level's depth under the conduction edge was compared with a measured optical threshold. HSE06's was 45% too shallow (0.95 eV), which misses our bar of 0.3 eV, r²SCAN's 72%, DD-PBE0's 30% and HISS's 27%, though a threshold can overstate a level's depth. There HSE06 puts most of the neutral form's hole on N, as is observed. The level's change between oxides is unchecked. HSE06's gap of amorphous InGaZnO₄ is 21% under measured ones, and DD-PBE0's and HISS's are 8 to 9% over.", "cell": {"atoms": "Ga60 Zn12 O102", "side_Å": 12.89, "film's_density_g/cm³": 5.2}, "site": "cell 2, site 108 (Ga3), an O that was chosen at random, apart from its cell's others", "that_O_in_the_perfect_film": {"its_metals_(and_how_many_O_each_has)": "Ga at 1.79 Å (4 O), Ga at 1.88 Å (4 O), Ga at 1.91 Å (5 O)", "Bader_charge_e": -1.31, "electron's_potential_energy_over_the_mean_at_O_eV": -0.79, "atoms_within_3.5_Å_of_it_xyz": "O 0.00 0.00 0.00; Ga -1.73 0.43 -0.17; Ga 1.50 0.95 -0.64; Ga 0.63 -0.47 1.74; O 2.37 0.20 0.83; O -1.10 -1.38 2.28; O -2.54 0.69 1.45; O 0.84 1.17 2.65; O 1.76 0.78 -2.38; O -2.85 -0.61 -1.18; O 1.30 -2.10 -1.95; O 1.77 2.62 0.07; O -2.32 2.09 -0.62; O -0.71 -0.25 -3.18; Ga 1.06 -0.80 -3.12; Ga 2.30 1.97 1.74"}, "cell's_gap_eV": {"r²SCAN": 2.14, "HSE06": 3.33, "DD-PBE0": 4.63, "HISS": 4.25, "HSE06, relaxed": 3.37}, "calculated_static_permittivity_in_the_correction": 11.0, "charges": [{"charge": "+1", "starting_structures": "33, of which 1 shared their charge with a band, or had no bond to hold it", "it_is": "N bonded to an O", "bonds": ["O–N at 1.461 Å"], "its_anions": [{"atom": "O", "its_metals_(and_how_many_O_each_has)": "Ga at 1.87 Å (4 O)", "Bader_charge_e": -0.8}, {"atom": "N", "its_metals_(and_how_many_O_each_has)": "Ga at 1.90 Å (3 O), Ga at 1.95 Å (4 O), Ga at 2.02 Å (4 O)", "Bader_charge_e": -0.91}], "from_the_chosen_site_Å": 1.05, "film's_change": {"furthest_move": "O by 1.77 Å", "move_over_0.5_Å": "8 O, 3 Ga and 1 Zn", "bonds_broken": "4 Ga–O and 1 Zn–O", "bonds_made": "4 Ga–O and 1 Zn–O"}, "atoms_within_3.5_Å_xyz": "O -0.46 -0.50 -0.28; N 0.46 0.50 0.28; Ga -0.61 2.05 0.59; Ga -1.00 -0.59 -2.07; Ga 1.20 0.00 2.09; Ga 2.19 1.05 -0.43; O -1.76 2.11 -0.88; O 2.46 -0.86 -1.36; O -0.42 -0.77 2.86; O -1.79 1.57 1.93; O 0.20 0.21 -3.22; O 3.00 0.54 1.19", "its_own_atoms'_wavenumbers_cm⁻¹": [898, 681, 584, 474, 355, 216], "formation_energy_eV": {"r²SCAN": 6.28, "HSE06": 6.53, "DD-PBE0": 7.21, "HISS": 7.37, "HSE06, relaxed": 6.55}, "of_which_the_images'_correction_in_r²SCAN_eV": 0.12, "to_add_for_a_free_energy_eV": {"against": "1 bar of N₂ and 0.2 bar of O₂"}}, {"charge": "0", "starting_structures": "7, of which 1 shared their charge with a band, or had no bond to hold it", "its_anions": [{"atom": "N", "its_metals_(and_how_many_O_each_has)": "Ga at 1.83 Å (3 O), Ga at 1.91 Å (3 O), Ga at 1.92 Å (4 O)", "Bader_charge_e": -1.16, "spin": 0.74}], "atoms_with_at_least_0.1_of_the_hole's_spin": [{"atom": "N", "its_metals_(and_how_many_O_each_has)": "Ga at 1.83 Å (3 O), Ga at 1.91 Å (3 O), Ga at 1.92 Å (4 O)", "Bader_charge_e": -1.16, "spin": 0.74, "is_the_defect's_own_atom": true}], "from_the_chosen_site_Å": 0.03, "film's_change": {"furthest_move": "O by 0.22 Å"}, "atoms_within_3.5_Å_xyz": "N 0.00 0.00 0.00; Ga -1.78 0.39 -0.21; Ga 1.53 0.94 -0.65; Ga 0.60 -0.54 1.75; O 2.46 0.20 0.80; O 1.26 -1.95 -1.79; O -1.13 -1.41 2.35; O 0.86 1.11 2.63; O -2.58 0.65 1.43; O 1.74 0.83 -2.41; O 1.79 2.61 0.09; O -2.35 2.07 -0.64; O -2.92 -0.64 -1.20; O -0.75 -0.25 -3.17; Ga 1.03 -0.76 -3.10; Ga 2.35 1.88 1.72", "formation_energy_eV": {"r²SCAN": 4.53, "HSE06": 4.65, "DD-PBE0": 4.66, "HISS": 4.72, "HSE06, relaxed": 4.64}}, {"charge": "−1", "starting_structures": "21", "it_is": "a nitride ion", "its_anions": [{"atom": "N", "its_metals_(and_how_many_O_each_has)": "Ga at 1.79 Å (3 O), Ga at 1.85 Å (3 O), Ga at 1.86 Å (4 O)", "Bader_charge_e": -1.59}], "from_the_chosen_site_Å": 0.17, "film's_change": {"furthest_move": "O by 0.26 Å"}, "atoms_within_3.5_Å_xyz": "N 0.00 0.00 0.00; Ga -1.69 0.58 -0.09; Ga 1.40 1.08 -0.55; Ga 0.54 -0.34 1.75; O 2.49 0.39 0.84; O -1.15 -1.23 2.49; O 1.79 0.92 -2.30; O 0.88 1.29 2.70; O -2.62 0.82 1.51; O -2.91 -0.42 -1.11; O 1.33 -2.08 -2.08; O -0.72 -0.10 -3.17; Ga 1.05 -0.63 -3.04; O -2.36 2.23 -0.56; O 1.80 2.79 0.13; O 1.34 -1.75 2.67", "its_own_atoms'_wavenumbers_cm⁻¹": [863, 665, 370], "highest_filled_Kohn–Sham_level,_where_it's_over_the_valence_edge_and_lies_at_the_defect,_from_the_conduction_edge_eV": {"r²SCAN": -1.46, "HSE06": -2.45, "DD-PBE0": -3.7, "HISS": -3.31, "HSE06, relaxed": -2.47}, "formation_energy_eV": {"r²SCAN": 3.12, "HSE06": 2.83, "DD-PBE0": 2.31, "HISS": 2.54, "HSE06, relaxed": 2.8}, "of_which_the_images'_correction_in_r²SCAN_eV": 0.16, "to_add_for_a_free_energy_eV": {"against": "1 bar of N₂ and 0.2 bar of O₂", "100 °C": -0.05}}], "between_the_charges'_forms_in_r²SCAN_Å": {"+1 and 0": 1.1, "+1 and −1": 1.0, "0 and −1": 0.2}, "levels_from_the_conduction_edge_eV": {"(+1/−1)": {"r²SCAN": -1.58, "HSE06": -1.85, "DD-PBE0": -2.45, "HISS": -2.41, "HSE06, relaxed": -1.87}, "(+1/0)": {"r²SCAN": -1.74, "HSE06": -1.88, "DD-PBE0": -2.55, "HISS": -2.65, "HSE06, relaxed": -1.9}, "(0/−1)": {"r²SCAN": -1.41, "HSE06": -1.82, "DD-PBE0": -2.35, "HISS": -2.18, "HSE06, relaxed": -1.84}}, "those_levels_over_the_valence_edge_eV": {"(+1/−1)": {"r²SCAN": 0.56, "HSE06": 1.48, "DD-PBE0": 2.18, "HISS": 1.84, "HSE06, relaxed": 1.5}, "(+1/0)": {"r²SCAN": 0.39, "HSE06": 1.45, "DD-PBE0": 2.08, "HISS": 1.6, "HSE06, relaxed": 1.47}, "(0/−1)": {"r²SCAN": 0.73, "HSE06": 1.51, "DD-PBE0": 2.27, "HISS": 2.08, "HSE06, relaxed": 1.53}}, "correlation_energy_U,_the_second_electron's_level_less_the_first's_eV": {"r²SCAN": 0.33, "HSE06": 0.06, "DD-PBE0": 0.2, "HISS": 0.47, "HSE06, relaxed": 0.06}, "stablest_of_these_charges_at_the_conduction_edge,_before_any_hop": {"r²SCAN": "−1", "HSE06": "−1", "DD-PBE0": "−1", "HISS": "−1", "HSE06, relaxed": "−1"}, "those_methods_agree_on_it": true, "formation_energy_of_this_site's_bare_vacancy,_before_any_settling_elsewhere,_by_charge_eV": {"0": {"r²SCAN": 3.31, "HSE06": 3.13, "DD-PBE0": 3.23, "HISS": 3.44, "HSE06, relaxed": 3.13}}, "energy_of_filling_it_from_½N₂,_with_electrons_at_the_conduction_edge_eV": {"from charge 0 to −1": {"r²SCAN": -0.19, "HSE06": -0.3, "DD-PBE0": -0.92, "HISS": -0.9, "HSE06, relaxed": -0.32}}, "note_on_the_runs": "A run of rough relaxations has up to four, with the time of all and the steps of the longest.", "run_times": ["rough r²SCAN relaxations of a search, in our DFT code, 32 runs (174 atoms): 88 to 1,417 s each on 4 vCPUs (AMD EPYC, Intel Xeon).", "relaxations with a learned potential, and not DFT, 2 runs (174 atoms): 6 to 9 s each on one shared H100.", "r²SCAN relaxation and single point, in our DFT code, 5 runs (174 atoms): 218 to 580 s each on 8 vCPUs (AMD EPYC, Intel Xeon).", "single points in HSE06, DD-PBE0, HISS, with the search for lower states, in our DFT code, 3 runs (174 atoms): 38 to 86 s each on one H100.", "HSE06 relaxation and single point, in our DFT code, 3 runs (174 atoms): 21 to 40 s each on one H100.", "r²SCAN force constants by finite differences, in our DFT code, 3 runs (174 atoms): 196 to 1,161 s each on 8 vCPUs (AMD EPYC, Intel Xeon).", "the molecule N₂ in each method, with its modes, in our DFT code (2 atoms): 217 s on 8 vCPUs (AMD EPYC).", "the molecule O₂ in each method, in our DFT code (2 atoms): 44 s on one H200.", "single points in HSE06, DD-PBE0, HISS, with the search for lower states, in our DFT code (174 atoms): 733 s on 16 vCPUs (AMD EPYC).", "HSE06 relaxation and single point, in our DFT code (174 atoms): 529 s on 16 vCPUs (Intel Xeon).", "single points in r²SCAN, HSE06, DD-PBE0, HISS, with the search for lower states, in our DFT code (174 atoms): 7,914 s on 32 vCPUs (Intel Xeon).", "single points in HSE06, with the search for lower states, in our DFT code (174 atoms): 40 s on one H100."]}